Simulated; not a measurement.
{"formula": "Ba2Zn(BO3)2", "space_group": "R-3m", "property": "dielectric response", "method": {"name": "r²SCAN perturbation theory, at 0 K", "program": "dft", "known_error": "In our tests against measurements, in r²SCAN, electronic permittivities of main-group and closed-shell compounds were typically 4% too high (65 crystals), and static ones under 20 were 4% off (85, mostly measured at room temperature)."}, "notes": ["The indices and the reflectance, at normal incidence, hold well below the gap and above the vibrations, and the polarisability is by Clausius and Mossotti's relation. A single permittivity is a mean over directions, and the single index and the reflectance follow from the mean electronic permittivity. The principal indices are listed lowest first, and the birefringence is their spread.", "Tensors have x along a and y in the plane of a and b, and a Born tensor is that of the atom at its site's listed position, with a row for each direction of the field.", "The listed frequencies are harmonic, at Γ and transverse, with each degenerate set given once. Stability away from Γ wasn't calculated.", "The remaining notes are on the crystal's structure and ground state.", "The gap in r²SCAN is typically 20 to 30% too narrow, by our tests."], "caution": "The crystal's structure or ground state is in some doubt; see the notes after the results.", "structure": {"cell": {"a": 5.361, "c": 16.569}, "sites": [["Ba", "6c", 0, 0, 0.2239], ["Zn", "3a", 0, 0, 0], ["B", "6c", 0, 0, 0.4107], ["O", "18h", 0.1493, 0.8507, 0.5893]], "relaxed_in": "r²SCAN", "starting_structure": "a calculated one from the Open Quantum Materials Database"}, "values": {"static_permittivity": 13.1, "electronic_permittivity": 3.46, "ionic_permittivity": 9.68, "refractive_index": 1.86, "principal_refractive_indices": [1.777, 1.901, 1.901], "birefringence": 0.124, "reflectance_below_the_gap": 0.09, "electronic_polarisability_Å3_per_formula_unit": 14.8, "static_permittivity_tensor": [[12.7, 0, 0], [0, 12.7, 0], [0, 0, 14.0]], "electronic_permittivity_tensor": [[3.61, 0, 0], [0, 3.61, 0], [0, 0, 3.16]], "born_charges_e": [{"site": "Ba", "mean": 2.79, "tensor": [[2.99, 0, 0], [0, 2.99, 0], [0, 0, 2.38]]}, {"site": "Zn", "mean": 2.52, "tensor": [[2.59, 0, 0], [0, 2.59, 0], [0, 0, 2.38]]}, {"site": "B", "mean": 2.02, "tensor": [[2.79, 0, 0], [0, 2.79, 0], [0, 0, 0.48]]}, {"site": "O", "mean": -2.02, "tensor": [[-2.56, 0.35, -0.02], [0.35, -2.15, 0.01], [-0.08, 0.05, -1.35]]}], "infrared_active_frequencies_cm-1": [118, 143, 202, 206, 264, 571, 741, 917, 1209], "permittivity_that_each_adds": [2.73, 0.01, 4.9, 0.82, 0.67, 0.05, 0.06, 0.0, 0.44], "other_optical_frequencies_cm-1": [59, 93, 163, 217, 225, 252, 302, 567, 779, 930, 1174], "highest_polar_longitudinal_frequency_cm-1": 1323}, "ground_state": {"method": "r²SCAN", "program": "dft", "energy_above_hull_meV_per_atom": 22, "magnetic_order": "none"}, "notes_on_the_results": {"notes": ["Of the 9.68 that the ions add to the mean permittivity, 4.90 comes from the vibration at 202 cm⁻¹ (kinetic energy 68% O, 12% Ba and 11% Zn), 2.73 from that at 118 cm⁻¹ (43% O, 39% Ba and 11% Zn) and 0.82 from that at 206 cm⁻¹ (75% Zn and 19% O). The polar vibrations' mean frequency, weighted by what each adds and taken over inverse squares, is 168 cm⁻¹.", "The lowest optical vibration's kinetic energy is 49% O and 46% Ba, and the highest one's 76% B and 24% O.", "The structure's symmetry forbids piezoelectricity.", "The remaining notes are on the crystal's structure and ground state.", "The crystal lies 22 meV per atom above another structure of this formula, in space group Pca2_1."]}, "run_times": {"this_property": ["r²SCAN DFPT Γ-point phonons, permittivity and Born charges with their ground state (11 atoms, 108 k-points, further k-points of its own for the field's response): 16 s on 16 vCPUs (AMD EPYC)."]}}